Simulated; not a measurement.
{"formula": "TiW7", "space_group": "P4/mmm", "property": "surface energy and work function", "of": {"face": "(1 0 1)", "terminations": ["half a plane of TiW, with 2 W at 0.91 Å beneath it as cut", "half a plane of TiW, with 2 W at 0.91 Å beneath it as cut"]}, "method": {"name": "r²SCAN on a slab", "program": "dft", "known_error": "In our r²SCAN tests, work functions were 0.2 eV too low on average and up to 0.7 (37 faces of 16 crystals), and five elements' mean surface energies within 21% of measurement; compounds' are untested."}, "notes": ["The surface stress is rough: in our test on one face of a metal, it went from 0.8 to 1.9 N/m with the mesh and the thickness.", "The cut leaves half of one plane on each side, and a face that ends in a whole plane can have very different values.", "The cut breaks 49.0 W–W (2.74 to 3.17 Å) and 20.2 Ti–W (2.74 to 3.16 Å) bonds per nm², for the two new faces together.", "The slab's two sides end in the same planes, but their atoms may lie differently, so its energy and stress are their means, and any pair of numbers has one for each.", "The slab is bare and stoichiometric. A learned potential (PET-OMat) chose its cut and starting positions, from which r²SCAN relaxed it, with its middle held. A reconstruction may have been missed, and no other thickness was tried.", "The values leave out spin–orbit coupling."], "values": {"mean_surface_energy_J_per_m2": 3.75, "work_function_eV": [3.97, 3.97], "mean_tensile_surface_stress_averaged_over_directions_N_per_m": 2.3, "outer_atoms_move_out_from_slab_middle_A": [{"W": -0.27, "Ti": -0.15}, {"W": -0.26, "Ti": -0.13}]}, "structure": {"cell": {"a": 4.474, "c": 6.326}, "sites": [["Ti", "1a", 0, 0, 0], ["W", "1b", 0, 0, 0.5], ["W", "1c", 0.5, 0.5, 0], ["W", "1d", 0.5, 0.5, 0.5], ["W", "4i", 0, 0.5, 0.2507]], "relaxed_in": "r²SCAN", "starting_structure": "a calculated one from the Open Quantum Materials Database", "slab": {"atoms": 48, "thickness_A": 11.0, "surface_cell": {"a": 4.47, "b": 15.5, "gamma": 90.0}}}, "ground_state": {"method": "r²SCAN", "program": "dft", "energy_above_hull_meV_per_atom": 0, "magnetic_order": "none"}, "notes_on_the_results": {"notes": ["Another cut of this face gives 3.74 J/m², as the mean of its two sides.", "Another cut of this face gives 3.78 J/m²."]}, "run_times": {"this_property": ["The learned potential PET-OMat, first guess at the structure, which DFT may not use (8 atoms): 8 s on 4 vCPUs (AMD EPYC).", "The learned potential PET-OMat, screening and relaxations of candidate slabs, 4 runs (at most 112 atoms): from 17 s (1 face) to 2.2 min (13 faces) on 16 vCPUs, summing to 3.4 min.", "r²SCAN relaxation in a fixed cell (24 atoms, 54 k-points, cell with vacuum, 5 steps): 4 s on one H100 GPU.", "r²SCAN relaxation in a fixed cell, 4 runs (cell with vacuum): from 15 s (16 atoms, 81 k-points, 4 steps) to 2.2 min (48 atoms, 27 k-points, 6 steps) on 16 vCPUs, summing to 5.4 min.", "r²SCAN single point, 5 runs: from 20 s (8 atoms, 1,755 k-points) to 89 s (24 atoms, 117 k-points, cell with vacuum) on 4 vCPUs, summing to 4.0 min.", "r²SCAN single point, 5 runs: from 32 s (24 atoms, 91 k-points, cell with vacuum) to 2.4 min (48 atoms, 52 k-points, cell with vacuum) on 16 vCPUs (AMD EPYC), summing to 6.5 min.", "Together these used 4.3 vCPU-hours and 4 s of an H100.", "These runs were for 5 cuts of its faces together."]}}